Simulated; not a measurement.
{"title": "HF breaking the Si–N back bond of (*N)₃Si(NH₂), on amorphous Si₃N₄ with 4.3 NH₂ and 4.3 NH per nm², at site 3", "sort": "cleavage of a back bond", "process": "chemical etching, by neutral molecules or atoms in a vacuum, with no ions, light or solvent", "equation": "(*N)₃Si(NH₂) + HF(g) → (*N)₂SiF(NH₂) + *NH", "notation": "A star marks an atom that is bound to the rest of the solid, a dot a dangling bond, and (g) one molecule or atom in the gas.", "surface": "amorphous Si₃N₄ with 4.3 NH₂ and 4.3 NH per nm². The values are those of this slab's site 3 alone, and a glass's other sites can differ widely, even with the same formula.", "molecules": ["HF, hydrogen fluoride"], "series": [{"series": "A molecule breaks one of a surface atom's bonds (the proton's relay: none; the surface: amorphous Si₃N₄ with 4.3 NH₂ and 4.3 NH per nm²; the site: 3; the bond: to *N (a back bond); the atom's end groups: (NH₂); the atom's bonds to the solid: 3)", "what_changes": "the etchant", "here": "HF"}, {"series": "A molecule breaks one of a surface atom's bonds (the etchant: HF; the surface: amorphous Si₃N₄ with 4.3 NH₂ and 4.3 NH per nm²; the site: 3; the bond: to *N (a back bond); the atom's end groups: (NH₂); the atom's bonds to the solid: 3)", "what_changes": "the proton's relay", "here": "none"}, {"series": "A molecule breaks one of a surface atom's bonds (the etchant: HF; the proton's relay: none; the surface: amorphous Si₃N₄ with 4.3 NH₂ and 4.3 NH per nm²; the site: 3; the bond: to *N (a back bond); the atom's bonds to the solid: 3)", "what_changes": "the atom's end groups", "here": "(NH₂)"}, {"series": "A molecule breaks one of a surface atom's bonds (the etchant: HF; the proton's relay: none; the atom's end groups: (NH₂); the atom's bonds to the solid: 3; the kind of bond: one to the solid)", "what_changes": "the surface and its site, and where an atom has unlike bonds the one that breaks", "here": "amorphous Si₃N₄ with 4.3 NH₂ and 4.3 NH per nm²; site 3; (*N)₃Si(NH₂); bond to *N (a back bond)"}], "method": {"slab": "The slab was cut from a glass that learned NEP potentials quenched from the melt, and that r²SCAN+rVV10 relaxed to zero stress. Its lower part is held, and the cut bonds there are capped with H. The learned PET-MAD-S 1.6 annealed both the glass and the slab's top, and r²SCAN+rVV10 then chose among several forms. For this record DFT relaxed all but the 39 held atoms of the slab's 105 (Si₃₁N₄₆H₂₈), in a periodic cell of 10.73 by 10.87 Å at 87° (1.16 nm²) that is 25 Å high. The cell's sides and the held atoms' places were set beforehand, with our DFT code, another plane-wave PAW code.", "dft": "Plane-wave PAW DFT in VASP 6.6.1, with a cutoff of 500 eV, the Γ point alone, Gaussian smearing of 0.01 eV and a dipole correction. Each gas is one molecule in a box, at the same cutoff. The PAW datasets are VASP's F_GW_new, H_GW, N_GW_new and Si, whose projectors are applied in real space on slabs. Structures were converged on r²SCAN+rVV10's own forces, to 0.03 eV/Å unless a doubt says otherwise, by our optimiser, in which a learned potential only chooses the next point. Each energy is then a single point from a fresh start, with its total moment held at a whole number. Where a closed shell on a slab had orbitals that polarise easily, or a narrow gap, a start with opposed moments was tried too, and a triplet if that won, if the gap was narrow or, in r²SCAN+rVV10, if one atom had filled and empty levels close together. A molecule with a small gap was tried at other total moments. Other methods began from r²SCAN+rVV10's moments, and on a slab kept an open shell's total. The lowest state is given, and that search can miss a lower one. The values in HSE06-D3(BJ), rev-vdW-DF2 and RPBE are such single points on r²SCAN+rVV10's structures, and not those methods' own minima or saddles. RPBE has no dispersion term, so can put a state that dispersion binds, as it does a large adsorbed molecule, far too high. Short launches in RPBE start each run, seed its spins, and print the charges of r²SCAN+rVV10's orbitals, which they then hold still. Their energies and forces, of which VASP can warn, aren't used. HSE06's exact exchange is on VASP's coarser grid (PRECFOCK = Fast), which by an estimate puts about 1% of such cases off by 0.02 to 0.05 eV, or over 10% of a small value.", "search": "Paths were searched with the potential PET-MAD (PET-MAD-S 1.6, learned from r²SCAN without spin), with D3(BJ) added. From 3 choices of reacting atoms it relaxed 155 poses with the bonds half made, tried to climb from 6 of them to saddles, and drove the bonds from 42 other starts, and found 24 paths, repeats included. One of the lowest paths was then tried in DFT. Each saddle has a negative curvature in DFT, and was followed down on both sides. A lower path, or another reaction altogether, may exist. Any barrier between the gas and the path's start wasn't searched for in DFT. Beside those counts, a second search from 25 new starts, with another learned potential, offered DFT no further path. The lowest product was also sought by a second search, from new starts. Adsorbed forms were then sought again, by 228 relaxations on PET-MAD, this time also keeping those in which a proton passes to a base. Some began on the nearby NH₂ groups, which was only tried for hydrogen halides. DFT relaxed 2 of the new forms. ", "zero_point_terms": "They are harmonic, from the vibrations of 11 atoms at and around the reacting bonds, with all the others held. DFT's are from central differences of 0.03 Å, which soften the turning of an X–H, so that a free H₂'s or HF's reads up to about 200i cm⁻¹. "}, "known_errors": ["Where 17 saddles from the same search were set against experiments, mostly for small molecules on silicon and metals, r²SCAN+rVV10's energy from the gas was off by 0.38 eV on average (70% of their mean size), and too low in 16. Against seven measured activation energies of eliminations from silanes, halodisilanes and germanes in the gas, r²SCAN+rVV10 with zero-point terms was off by 0.18 eV on average (8%), and missed our mark on the changes between like reactions (0.28 eV off, or about 100% of their mean size). On those molecules ωB97M-V (7%) and CCSD(T) (5%) met our marks. The highest step of one atom's removal didn't predict the measured activation energies of eight whole etches of Si and SiO₂, and missed our mark. Three of those, all by halogens or their atoms, had a stage for which no path to a stable product was found, and the other five were off by 0.8 eV on average (about 80%). These checks, and any counts of repeated searches, are from calculations in our DFT code, another code. The quickest 26 of 28 steps that were searched afresh in both codes had the same sort of outcome, though in one a search found only a part of the path. Their r²SCAN+rVV10 barriers and other energies differed by a mean 0.018 eV (under 2%), and by at most 0.05 eV but for two reaction energies (0.13 and 0.28 eV), whose searches probably found different products. The other 2 weren't compared.", "In a random 44 steps with a whole barrier, a harder search from another seed moved that by a mean 0.04 eV (3%), and lowered no highest saddle by over 0.05 eV, but in two it found only a barrier 0.3 or 0.5 eV (5 or 48%) higher. Of eight with a partial or stray path, it lowered one by 1.05 eV (75% of those barriers' mean). Of 11 with no barrier, it gave a saddle in one. ", "Energies are electronic ones, extrapolated to no smearing, with no zero-point, thermal or entropy terms and no spin–orbit coupling. They hold for this slab and coverage, and the slab's size wasn't varied for this case.", "A lower adsorbed form may still lie nearby. "], "doubts": ["This is one patch of 1.2 nm² of one glass, whose sites differ from each other and from other patches'. Its top has tetrahedra that share an edge, which may be unusually reactive."], "reacting_bonds": {"mechanism_searched": "The reacting Si atom gains F, and the N atom from which it parts gains H.", "site_and_mechanism": "directly", "bonds_to_form": ["Si63–F106", "N53–H107"], "bonds_to_break": ["F106–H107", "Si63–N53"]}, "outcome": "Two saddles were found on the path. On the way other bonds change, and later change back (in intermediate 1, N97–H107 formed). A proton is held on the way by the surface's own N, so the surface helps this path as a base or a relay would. The proton goes by way of the NH₂ on the reacting atom itself. ", "values": [{"quantity": "barrier", "definition": "The energy of saddle 2 less that of the path's start. It's the path's largest rise from a minimum to a later saddle.", "eV": {"r²SCAN+rVV10": 1.31, "HSE06-D3(BJ)": 1.38, "rev-vdW-DF2": 1.37, "RPBE": 1.53}, "agreement": "The slab's 3 methods with dispersion span 0.07 eV, or 5% of r²SCAN+rVV10's value.", "zero_point_term_to_add_eV": {"r²SCAN+rVV10": 0.05}}, {"quantity": "saddle's energy from the gas", "definition": "The energy of saddle 2 less that of the reactants apart. It's negative where the saddle lies below the gas's level.", "eV": {"r²SCAN+rVV10": 0.3, "HSE06-D3(BJ)": 0.44, "rev-vdW-DF2": 0.4, "RPBE": 0.88}, "agreement": "The slab's 3 methods with dispersion agree on the sign, and span 0.14 eV, or 47% of r²SCAN+rVV10's value. RPBE, without dispersion, has the same sign as r²SCAN+rVV10.", "zero_point_term_to_add_eV": {"r²SCAN+rVV10": 0.14}}, {"quantity": "reverse barrier", "definition": "The energy of saddle 2 less that of the path's end. It's the largest such rise on the way back from the path's end.", "eV": {"r²SCAN+rVV10": 1.59, "HSE06-D3(BJ)": 1.56, "rev-vdW-DF2": 1.5, "RPBE": 1.52}, "agreement": "The slab's 3 methods with dispersion span 0.09 eV, or 6% of r²SCAN+rVV10's value.", "zero_point_term_to_add_eV": {"r²SCAN+rVV10": 0.01}}, {"quantity": "adsorption energy", "definition": "The energy of the path's start less that of the reactants apart. It's negative where the gas binds, before it reacts. Only places near the reacting sites were searched.", "eV": {"r²SCAN+rVV10": -1.01, "HSE06-D3(BJ)": -0.94, "rev-vdW-DF2": -0.97, "RPBE": -0.64}, "agreement": "The slab's 3 methods with dispersion agree on the sign, and span 0.07 eV, or 7% of r²SCAN+rVV10's value. RPBE, without dispersion, has the same sign as r²SCAN+rVV10.", "zero_point_term_to_add_eV": {"r²SCAN+rVV10": 0.09}}, {"quantity": "reaction energy", "definition": "The energy of the path's end less that of the reactants apart. It's negative where the step releases energy. The product is the minimum in which this path ends, and may not be the lowest.", "eV": {"r²SCAN+rVV10": -1.29, "HSE06-D3(BJ)": -1.12, "rev-vdW-DF2": -1.09, "RPBE": -0.64}, "agreement": "The slab's 3 methods with dispersion agree on the sign, and span 0.20 eV, or 16% of r²SCAN+rVV10's value. RPBE, without dispersion, has the same sign as r²SCAN+rVV10.", "zero_point_term_to_add_eV": {"r²SCAN+rVV10": 0.13}}], "rate_constants": {"about": "log₁₀ of rates in s⁻¹ over one saddle at one site, by harmonic transition-state theory. Each takes its method's energies, and r²SCAN+rVV10's quantum vibrations of the atoms that the zero-point terms cover, with those under 50 cm⁻¹ raised to that. The spread is that of the methods with dispersion. It isn't the whole error, since tunnelling, other paths, anharmonic motion and the other atoms' entropy are left out. None is given where a barrier is too low for the theory, or from a molecule that the method binds by under 3kT. They haven't been checked against measurements, and aren't rates of growth or etching.", "tables": [{"of": "From the gas over saddle 2. It's for a free site and an ideal gas at 1 Torr, and holds while adsorbed molecules mostly desorb again. None is given where they would mostly fill the site.", "rates": [{"celsius": 250, "log10_per_second": {"r²SCAN+rVV10": -1.8, "HSE06-D3(BJ)": -3.2, "rev-vdW-DF2": -2.8, "RPBE": -7.4}, "spread_in_decades": 1.4}, {"celsius": 600, "log10_per_second": {"r²SCAN+rVV10": -0.3, "HSE06-D3(BJ)": -1.1, "rev-vdW-DF2": -0.9, "RPBE": -3.7}, "spread_in_decades": 0.8}]}, {"of": "From the path's start over saddle 2. The molecule can desorb instead, so this doesn't rank gases by how readily they react.", "rates": [{"celsius": 25, "log10_per_second": {"r²SCAN+rVV10": -10.8, "HSE06-D3(BJ)": -12.0, "rev-vdW-DF2": -11.9, "RPBE": -14.5}, "spread_in_decades": 1.2}, {"celsius": 250, "log10_per_second": {"r²SCAN+rVV10": -0.9, "HSE06-D3(BJ)": -1.6, "rev-vdW-DF2": -1.5, "RPBE": -3.0}, "spread_in_decades": 0.7}, {"celsius": 600, "log10_per_second": {"r²SCAN+rVV10": 4.3, "HSE06-D3(BJ)": 3.9, "rev-vdW-DF2": 4.0, "RPBE": 3.1}, "spread_in_decades": 0.4}]}, {"of": "Backwards from the path's end over saddle 2.", "rates": [{"celsius": 25, "log10_per_second": {"r²SCAN+rVV10": -14.3, "HSE06-D3(BJ)": -13.9, "rev-vdW-DF2": -12.8, "RPBE": -13.2}, "spread_in_decades": 1.5}, {"celsius": 250, "log10_per_second": {"r²SCAN+rVV10": -2.7, "HSE06-D3(BJ)": -2.5, "rev-vdW-DF2": -1.9, "RPBE": -2.1}, "spread_in_decades": 0.8}, {"celsius": 600, "log10_per_second": {"r²SCAN+rVV10": 3.3, "HSE06-D3(BJ)": 3.5, "rev-vdW-DF2": 3.9, "RPBE": 3.7}, "spread_in_decades": 0.6}]}]}, "notes": ["Where two minima follow each other on the path, the saddle between them wasn't located. They can differ in conformation or in bonding.", "A separate search over sites and conformers found no product of this equation alone that lies more than 0.05 eV below this path's."], "states": {"about": "All of these are r²SCAN+rVV10's, unless a key names another method. An atom's number is its place in the cell, and a bonded neighbour is any atom within about 1.3 times the sum of the covalent radii, which at a saddle can be a mere contact. Energies count from the surface before the step, with any arriving gas far away. An imaginary wavenumber is from DFT's curvature along a direction that the optimiser's model gave, so its size is roughly a lower limit. Stiff vibrations are the harmonic ones above 1300 cm⁻¹, of the atoms around the reacting bonds alone. A slab's gap and edges are those of the whole thin slab at its k-points, surface states and underside included, so they aren't the material's own. Where a molecule has no bound empty level, its LUMO is a state of its box. The dipole is the whole cell's, and is positive where its positive end is on top. Bader's charges are from VASP's smooth valence density, in basins that critic2 found, and in tests lay up to 0.23 e from those of our DFT code (about 6% of Si's, and 10% of H's). ", "in_order": [{"state": "the surface before the step", "is": "a minimum", "lengths_Å": {"Si63–N53": 1.77}, "stiff_vibrations_per_cm": [1545, 3506, 3606], "bonded_neighbours_Å": {"N53": "Si47 1.74, Si63 1.77, Si61 1.79", "Si63": "N97 1.72, N66 1.75, N53 1.77, N45 1.77"}, "bader_charges_e": {"N53": -2.3, "Si63": 3.08}, "gap_eV": {"r²SCAN+rVV10": 3.74, "HSE06-D3(BJ)": 4.34}, "band_edges_from_the_vacuum_eV": {"r²SCAN+rVV10": {"highest_filled": -4.52, "lowest_empty": -0.78}, "HSE06-D3(BJ)": {"highest_filled": -5.17, "lowest_empty": -0.83}}, "dipole_e_Å": 0.48}, {"state": "the arriving gas", "is": "a molecule of HF", "lengths_Å": {"F106–H107": 0.92}, "stiff_vibrations_per_cm": [4055], "bonded_neighbours_Å": {"F106": "H107 0.92", "H107": "F106 0.92"}, "bader_charges_e": {"F106": -0.77, "H107": 0.77}, "homo_lumo_gap_eV": {"r²SCAN+rVV10": 9.72, "HSE06-D3(BJ)": 10.73}}, {"state": "the path's start", "is": "a minimum", "energy_eV": -1.01, "lengths_Å": {"Si63–F106": 3.46, "N53–H107": 4.22, "F106–H107": 1.01, "Si63–N53": 1.74}, "stiff_vibrations_per_cm": [1548, 2356, 3433, 3521], "bonded_neighbours_Å": {"N53": "Si63 1.74, Si47 1.75, Si61 1.80", "Si63": "N66 1.74, N53 1.74, N45 1.75, N97 1.77", "F106": "H107 1.01", "H107": "F106 1.01"}, "bader_charges_e": {"N53": -2.3, "Si63": 3.08, "F106": -0.83, "H107": 0.72, "sum over the atoms from the gas": -0.12}, "gap_eV": {"r²SCAN+rVV10": 3.85, "HSE06-D3(BJ)": 4.54}, "dipole_e_Å": 0.29}, {"state": "saddle 1", "is": "a saddle", "energy_eV": 0.05, "lengths_Å": {"Si63–F106": 2.19, "N53–H107": 3.56, "F106–H107": 1.73, "Si63–N53": 1.81}, "angles_deg": {"H107–F106–Si63": 72, "N53–Si63–F106": 162, "F106–H107–N53": 90, "Si63–N53–H107": 35}, "imaginary_wavenumber_per_cm": 251, "stiff_vibrations_per_cm": [1526, 1631, 3246, 3354, 3479], "bonded_neighbours_Å": {"N53": "Si47 1.74, Si61 1.80, Si63 1.81", "Si63": "N66 1.73, N45 1.75, N53 1.81, N97 1.89, F106 2.19", "F106": "Si63 2.19", "H107": "N97 1.03"}, "bader_charges_e": {"N53": -2.28, "Si63": 3.07, "F106": -0.85, "H107": 0.55, "sum over the atoms from the gas": -0.3}, "gap_eV": {"r²SCAN+rVV10": 3.68, "HSE06-D3(BJ)": 4.33}, "dipole_e_Å": 0.47, "other_bonds_since_the_reactants": "N97–H107 formed"}, {"state": "intermediate 1", "is": "a minimum", "energy_eV": -0.2, "lengths_Å": {"Si63–F106": 1.74, "N53–H107": 3.49, "F106–H107": 2.21, "Si63–N53": 1.89}, "other_bonds_since_the_reactants": "N97–H107 formed"}, {"state": "intermediate 2", "is": "a minimum", "energy_eV": -0.22, "lengths_Å": {"Si63–F106": 1.74, "N53–H107": 2.5, "F106–H107": 3.24, "Si63–N53": 1.9}, "other_bonds_since_the_reactants": "N97–H107 formed"}, {"state": "saddle 2", "is": "a saddle", "energy_eV": 0.3, "lengths_Å": {"Si63–F106": 1.64, "N53–H107": 1.84, "F106–H107": 3.37, "Si63–N53": 2.72}, "angles_deg": {"H107–F106–Si63": 38, "N53–Si63–F106": 157, "F106–H107–N53": 107, "Si63–N53–H107": 57}, "imaginary_wavenumber_per_cm": 208, "stiff_vibrations_per_cm": [1492, 1659, 2901, 3176, 3509], "bonded_neighbours_Å": {"N53": "Si47 1.68, Si61 1.68", "Si63": "F106 1.64, N66 1.71, N45 1.72, N97 1.84", "F106": "Si63 1.64", "H107": "N97 1.05"}, "bader_charges_e": {"N53": -2.2, "Si63": 3.1, "F106": -0.87, "H107": 0.54, "sum over the atoms from the gas": -0.33}, "gap_eV": {"r²SCAN+rVV10": 3.56, "HSE06-D3(BJ)": 4.09}, "dipole_e_Å": 0.65, "other_bonds_since_the_reactants": "N97–H107 formed"}, {"state": "the path's end", "is": "a minimum", "energy_eV": -1.29, "lengths_Å": {"Si63–F106": 1.63, "N53–H107": 1.02, "F106–H107": 4.47, "Si63–N53": 2.95}, "stiff_vibrations_per_cm": [1565, 3469, 3560, 3663], "bonded_neighbours_Å": {"N53": "H107 1.02, Si47 1.73, Si61 1.75", "Si63": "F106 1.63, N97 1.69, N66 1.75, N45 1.77", "F106": "Si63 1.63", "H107": "N53 1.02"}, "bader_charges_e": {"N53": -1.96, "Si63": 3.13, "F106": -0.87, "H107": 0.43, "sum over the atoms from the gas": -0.44}, "gap_eV": {"r²SCAN+rVV10": 3.93, "HSE06-D3(BJ)": 4.58}, "dipole_e_Å": 0.32}]}, "structures": {"about": "Positions in Å of the reacting groups and the atoms that hold them, with the vacuum along +z. The minima and saddles are r²SCAN+rVV10's. The slab is periodic in its plane, so two bonded atoms may be printed a cell apart.", "the path's start": "N45 13.02 5.35 11.26; Si47 10.03 5.75 11.45; N53 10.53 4.12 11.85; Si61 9.42 2.77 12.29; Si63 12.19 4.25 12.34; N66 12.96 2.70 12.57; N97 12.39 5.00 13.94; F106 14.89 5.09 14.34; H107 13.89 5.09 14.20", "saddle 1": "N45 13.02 5.36 11.26; Si47 10.06 5.72 11.44; N53 10.59 4.11 11.85; Si61 9.45 2.78 12.28; Si63 12.30 4.28 12.44; N66 12.95 2.69 12.58; N97 11.76 5.14 14.03; F106 14.04 4.80 13.66; H107 12.63 5.10 14.59", "saddle 2": "N45 13.11 5.39 11.37; Si47 10.04 5.69 11.45; N53 10.35 4.08 11.83; Si61 9.41 2.76 12.26; Si63 12.87 4.43 12.78; N66 13.08 2.73 12.67; N97 11.59 4.81 14.04; F106 14.04 4.93 13.81; H107 10.69 4.74 13.51", "the path's end": "N45 13.13 5.38 11.44; Si47 10.06 5.75 11.44; N53 10.33 4.06 11.68; Si61 9.35 2.73 12.27; Si63 12.94 4.52 12.97; N66 13.08 2.79 12.72; N97 11.79 5.11 14.07; F106 14.27 4.89 13.84; H107 11.01 3.70 11.02"}, "run_times": ["search for the lowest product with the learned potential PET-MAD and D3(BJ) (107 atoms): 705 s on 16 vCPUs (AMD EPYC).", "search for the step's paths with the learned potential PET-MAD and D3(BJ) (107 atoms): 9,468 s on 16 vCPUs (AMD EPYC).", "starts for a second search with the learned potential PET-MAD and D3(BJ) (107 atoms): 326 s on 8 vCPUs (AMD EPYC).", "searches for saddles and their ends with a learned potential, and not DFT (107 atoms): 119 s on one shared H100.", "first guesses at the step's saddles with the learned potential PET-MAD and D3(BJ) (107 atoms): 385 s on 16 vCPUs (AMD EPYC).", "relaxations with a learned potential, and not DFT (107 atoms): 66 s on one shared H100.", "checks of the proposed structures with the learned potential PET-MAD and D3(BJ) (107 atoms): 31 s on 8 vCPUs (AMD EPYC).", "search for adsorbed complexes with the learned potential PET-MAD and D3(BJ), 3 runs (107 atoms): 529 to 750 s each on 16 vCPUs (Intel Xeon).", "single points of a molecule or a capped cluster in HSE06-D3(BJ), ωB97M-V, r²SCAN+rVV10, in a triple-zeta basis, in PySCF, 2 runs (2 to 19 atoms): 10 to 139 s each on 8 vCPUs (AMD EPYC).", "CCSD(T) of a molecule or a capped cluster in a triple-zeta basis, with MP2 in a quadruple-zeta one, in PySCF (19 atoms): 370 s on 16 vCPUs (AMD EPYC).", "CCSD(T) of a molecule or a capped cluster in a triple-zeta basis, with MP2 in a quadruple-zeta one, in PySCF (2 atoms): 10 s on 8 vCPUs (AMD EPYC)."]}